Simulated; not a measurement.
{"formula": "Ni2MnAl", "space_group": "Fm-3m", "property": "plasma frequency and Fermi velocity", "method": {"name": "r²SCAN", "program": "The DFT code and BoltzTraP2 26.3.1", "known_error": "In our tests on 28 metals, its plasma frequencies missed the measured ones by 13% in the median and were mostly too high, most of all in the magnets Fe and FeSn, at 1.7 and 2.6 times the measured."}, "notes": ["BoltzTraP2 interpolated the bands from 145 irreducible k-points. The sums over the Fermi surface are at 300 K, without spin–orbit coupling. The plasma frequency is Drude's, unscreened. All electrons are taken to have one mean free path λ, which isn't calculated. Correlations that make electrons heavier are left out.", "These are the figures of the magnetic order that is given, and can change much with that order.", "The remaining notes are on the crystal's structure and ground state.", "r²SCAN can give a metal moments that are too large, or that the real one lacks, and can choose the wrong order."], "structure": {"cell": {"a": 5.766}, "sites": [["Ni", "8c", 0.25, 0.25, 0.25], ["Mn", "4a", 0, 0, 0], ["Al", "4b", 0.5, 0.5, 0.5]], "relaxed_in": "r²SCAN", "starting_structure": "a calculated one from the Materials Project"}, "values": {"plasma_frequency_eV": 6.84, "rms_fermi_velocity_1e5_m_per_s": 5.14, "resistivity_times_mean_free_path_1e-16_ohm_m2": 7.14, "spin_polarisation_of_current_percent": 61}, "ground_state": {"method": "r²SCAN", "program": "dft", "energy_above_hull_meV_per_atom": 0, "magnetic_order": "ferromagnetic"}, "notes_on_the_results": {"notes": ["The mean plasma frequency is 6.14 eV for the majority spin and 3.00 eV for the minority spin, which add in squares. In these sums the two spins have 0.17 and 0.64 states per eV and atom, with root-mean-square velocities of 10.2 and 2.54 × 10⁵ m/s. With one relaxation time, the current's spin polarisation is 61%, in favour of the majority spin."]}, "run_times": {"this_property": ["r²SCAN single point with band energies, 3 runs (4 atoms, 16×16×16 k-mesh, spin-polarised): from 18 s (bands at 72 k-points) to 32 s (bands at 145 k-points) on 4 vCPUs, summing to 76 s.", "BoltzTraP2, band interpolation and Boltzmann transport, 2 runs (4 atoms, 9 bands): 18 s (72 irreducible k-points) and 18 s (145 irreducible k-points) on 4 vCPUs (Intel Xeon).", "Together these used 7.5 vCPU-minutes."]}}